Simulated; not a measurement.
{"material": "amorphous Al₀.₈Si₀.₂O₀.₃₆N₀.₈₃ on GaN", "family": "amorphous insulators on GaN and silicon carbide", "design": {"channel": "GaN", "host": "Al", "guest": "Si", "share": 0.2, "nitrogen": 0.7}, "what": "one periodic stack of amorphous Al₀.₈Si₀.₂O₀.₃₆N₀.₈₃ and GaN(0001), with two interfaces", "formula": "Al53Ga120H18N179O26Si13", "method": "Quenched from the melt with the learned potential PET-MAD, and partly relaxed in r²SCAN with the channel's inner planes held. The barriers use this stack's line-up, HSE06 edges for the channel, and dielectric-dependent PBE0 edges for the vibrating glass. The channel is two mirrored halves, whose backs are capped with hydrogen and face each other across a gap.", "check_against_measurements": {"summary": "Barriers for holes were compared with 18 photoemission values from three groups, mostly of simple oxides on GaN. A change of insulator within one group's values was 0.63 eV off, against 1.03 eV for predicting no change, but among the metal oxides alone it was hardly better than predicting no change. Barriers for electrons failed the same check (1.6 eV off, no better than no change), and oxynitrides, the interface's own dipole and the other properties are unchecked.", "properties": {"barrier for holes": {"bar": "missed, with an error in a change of 0.63 eV, where 0.5 was allowed and predicting no change gives 1.03", "least_change_taken_as_resolved": "0.65 eV"}}, "failed": {"barrier for electrons": "an error in a change of 1.63 eV, against a bar of 0.50 and 1.60 for predicting no change"}}, "known_limit": "Against 12 measured cases on GaN and SiC, ten of this method's conduction edges were within about 0.8 eV, as often high as low. MgO's was about 3 eV too low, and that of an oxide of Al and Ti 1.5 eV too high. So a change in the barrier for electrons between insulators was no better than predicting none.", "caveats": ["By our own rule, a cell is partly crystallised if its cations' strongest Bragg peak is over half a perfect crystal's. Glassy ones have 0.15 to 0.4 of it, and some lie between.", "The hybrid's gaps of these glasses can miss those of real films by about 2 eV either way. Silica's is 9.9 eV against a measured 8.9 (Afanas'ev and Stesmans, 2000), and MgO's barriers on GaN are 2.3 eV for holes and 0.1 for electrons, against a measured 1.2 and 2.8 (Supardan and colleagues, 2019)."], "quench_ps": 13.8, "partly_crystallised": false, "strongest_bragg_peak_of_the_cations": 0.208, "barriers_ev": {"electrons": 1.955, "holes": -0.548}, "r2scan_gap_at_one_k_point_ev": 0.365, "largest_force_left_ev_angstrom": 0.141, "structure_from_learned_potential": {"lattice_angstrom": [[9.567, 5.524, 0.0], [-9.567, 5.524, 0.0], [0.0, 0.0, 48.05]], "sites_fractional": [["Ga", 0.0026, 0.5124, 0.5874], ["Ga", 0.1793, 0.8414, 0.5873], ["Ga", 0.997, 0.0036, 0.5777], ["Ga", 0.1696, 0.3449, 0.5806], ["Ga", 0.3354, 0.6665, 0.5881], ["Ga", 0.3239, 0.1721, 0.5853], ["Ga", 0.5095, 0.5096, 0.5858], ["Ga", 0.6758, 0.8403, 0.5812], ["Ga", 0.5105, 0.9974, 0.5873], ["Ga", 0.6683, 0.3348, 0.5788], ["Ga", 0.8384, 0.6724, 0.5815], ["Ga", 0.8466, 0.1763, 0.5827], ["N", 0.1741, 0.6751, 0.5718], ["N", 0.3442, 0.0119, 0.5737], ["N", 0.1648, 0.1728, 0.5692], ["N", 0.3441, 0.5088, 0.5705], ["N", 0.5006, 0.8315, 0.5711], ["N", 0.498, 0.3341, 0.5727], ["N", 0.6722, 0.6697, 0.5689], ["N", 0.8375, 0.0098, 0.5671], ["N", 0.6716, 0.1681, 0.5722], ["N", 0.8344, 0.5022, 0.5704], ["N", 0.0105, 0.8412, 0.5711], ["N", 0.0041, 0.3489, 0.5698], ["Ga", 0.1684, 0.6676, 0.5312], ["Ga", 0.3348, 0.001, 0.5314], ["Ga", 0.1674, 0.1684, 0.5285], ["Ga", 0.3362, 0.5036, 0.5301], ["Ga", 0.4983, 0.8319, 0.5305], ["Ga", 0.4983, 0.3339, 0.5299], ["Ga", 0.6666, 0.6665, 0.5292], ["Ga", 0.8328, 0.0007, 0.5277], ["Ga", 0.6666, 0.1645, 0.5298], ["Ga", 0.8357, 0.501, 0.5292], ["Ga", 0.0025, 0.8336, 0.5294], ["Ga", 0.0003, 0.3361, 0.5297], ["N", 0.0, 0.5, 0.5166], ["N", 0.1667, 0.8333, 0.5166], ["N", 0.0, 0.0, 0.5166], ["N", 0.1667, 0.3333, 0.5166], ["N", 0.3333, 0.6667, 0.5166], ["N", 0.3333, 0.1667, 0.5166], ["N", 0.5, 0.5, 0.5166], ["N", 0.6667, 0.8333, 0.5166], ["N", 0.5, 0.0, 0.5166], ["N", 0.6667, 0.3333, 0.5166], ["N", 0.8333, 0.6667, 0.5166], ["N", 0.8333, 0.1667, 0.5166], ["Ga", 0.0, 0.5, 0.4758], ["Ga", 0.1667, 0.8333, 0.4758], ["Ga", 0.0, 0.0, 0.4758], ["Ga", 0.1667, 0.3333, 0.4758], ["Ga", 0.3333, 0.6667, 0.4758], ["Ga", 0.3333, 0.1667, 0.4758], ["Ga", 0.5, 0.5, 0.4758], ["Ga", 0.6667, 0.8333, 0.4758], ["Ga", 0.5, 0.0, 0.4758], ["Ga", 0.6667, 0.3333, 0.4758], ["Ga", 0.8333, 0.6667, 0.4758], ["Ga", 0.8333, 0.1667, 0.4758], ["N", 0.1667, 0.6667, 0.4625], ["N", 0.3333, 1.0, 0.4625], ["N", 0.1667, 0.1667, 0.4625], ["N", 0.3333, 0.5, 0.4625], ["N", 0.5, 0.8333, 0.4625], ["N", 0.5, 0.3333, 0.4625], ["N", 0.6667, 0.6667, 0.4625], ["N", 0.8333, 1.0, 0.4625], ["N", 0.6667, 0.1667, 0.4625], ["N", 0.8333, 0.5, 0.4625], ["N", 0.0, 0.8333, 0.4625], ["N", 1.0, 0.3333, 0.4625], ["Ga", 0.1667, 0.6667, 0.4218], ["Ga", 0.3333, 1.0, 0.4218], ["Ga", 0.1667, 0.1667, 0.4218], ["Ga", 0.3333, 0.5, 0.4218], ["Ga", 0.5, 0.8333, 0.4218], ["Ga", 0.5, 0.3333, 0.4218], ["Ga", 0.6667, 0.6667, 0.4218], ["Ga", 0.8333, 1.0, 0.4218], ["Ga", 0.6667, 0.1667, 0.4218], ["Ga", 0.8333, 0.5, 0.4218], ["Ga", 0.0, 0.8333, 0.4218], ["Ga", 1.0, 0.3333, 0.4218], ["N", 0.0, 0.5, 0.4084], ["N", 0.1667, 0.8333, 0.4084], ["N", 0.0, 0.0, 0.4084], ["N", 0.1667, 0.3333, 0.4084], ["N", 0.3333, 0.6667, 0.4084], ["N", 0.3333, 0.1667, 0.4084], ["N", 0.5, 0.5, 0.4084], ["N", 0.6667, 0.8333, 0.4084], ["N", 0.5, 0.0, 0.4084], ["N", 0.6667, 0.3333, 0.4084], ["N", 0.8333, 0.6667, 0.4084], ["N", 0.8333, 0.1667, 0.4084], ["Ga", 0.0, 0.5, 0.3677], ["Ga", 0.1667, 0.8333, 0.3677], ["Ga", 0.0, 0.0, 0.3677], ["Ga", 0.1667, 0.3333, 0.3677], ["Ga", 0.3333, 0.6667, 0.3677], ["Ga", 0.3333, 0.1667, 0.3677], ["Ga", 0.5, 0.5, 0.3677], ["Ga", 0.6667, 0.8333, 0.3677], ["Ga", 0.5, 0.0, 0.3677], ["Ga", 0.6667, 0.3333, 0.3677], ["Ga", 0.8333, 0.6667, 0.3677], ["Ga", 0.8333, 0.1667, 0.3677], ["N", 0.1667, 0.6667, 0.3544], ["N", 0.3333, 1.0, 0.3544], ["N", 0.1667, 0.1667, 0.3544], ["N", 0.3333, 0.5, 0.3544], ["N", 0.5, 0.8333, 0.3544], ["N", 0.5, 0.3333, 0.3544], ["N", 0.6667, 0.6667, 0.3544], ["N", 0.8333, 1.0, 0.3544], ["N", 0.6667, 0.1667, 0.3544], ["N", 0.8333, 0.5, 0.3544], ["N", 0.0, 0.8333, 0.3544], ["N", 1.0, 0.3333, 0.3544], ["H", 0.3333, 1.0, 0.3332], ["H", 0.1667, 0.1667, 0.3332], ["H", 0.3333, 0.5, 0.3332], ["H", 0.5, 0.8333, 0.3332], ["H", 0.6667, 0.6667, 0.3332], ["H", 0.6667, 0.1667, 0.3332], ["H", 0.8333, 0.5, 0.3332], ["H", 0.0, 0.8333, 0.3332], ["H", 1.0, 0.3333, 0.3332], ["Ga", 0.0064, 0.5068, 0.0019], ["Ga", 0.1744, 0.8398, 0.0001], ["Ga", 0.0046, 0.0024, 0.0023], ["Ga", 0.168, 0.3352, 0.9999], ["Ga", 0.3352, 0.6666, 0.9994], ["Ga", 0.3393, 0.1661, 1.0], ["Ga", 0.5033, 0.4982, 0.9998], ["Ga", 0.6675, 0.831, 0.0001], ["Ga", 0.5042, 0.0016, 1.0], ["Ga", 0.6731, 0.3322, 0.0004], ["Ga", 0.8367, 0.6722, 0.9989], ["Ga", 0.841, 0.1703, 0.9993], ["N", 0.1729, 0.6727, 0.014], ["N", 0.3387, 0.0006, 0.0147], ["N", 0.1716, 0.1698, 0.0132], ["N", 0.3356, 0.5, 0.0131], ["N", 0.5026, 0.8333, 0.0131], ["N", 0.5062, 0.3342, 0.0138], ["N", 0.6701, 0.6671, 0.0133], ["N", 0.8347, 0.9997, 0.0128], ["N", 0.6729, 0.1658, 0.0133], ["N", 0.8366, 0.5054, 0.0134], ["N", 0.0038, 0.8349, 0.013], ["N", 0.0032, 0.3368, 0.0141], ["Ga", 0.1682, 0.668, 0.0543], ["Ga", 0.3341, 0.0001, 0.0545], ["Ga", 0.1683, 0.1679, 0.0541], ["Ga", 0.3337, 0.5001, 0.0538], ["Ga", 0.5, 0.8333, 0.0538], ["Ga", 0.5007, 0.3334, 0.054], ["Ga", 0.6671, 0.6664, 0.054], ["Ga", 0.8328, 1.0, 0.054], ["Ga", 0.6673, 0.1664, 0.054], ["Ga", 0.8333, 0.5007, 0.0541], ["Ga", 0.0005, 0.8327, 0.0541], ["Ga", 0.0003, 0.3335, 0.0544], ["N", 0.0, 0.5, 0.0674], ["N", 0.1667, 0.8333, 0.0674], ["N", 0.0, 0.0, 0.0674], ["N", 0.1667, 0.3333, 0.0674], ["N", 0.3333, 0.6667, 0.0674], ["N", 0.3333, 0.1667, 0.0674], ["N", 0.5, 0.5, 0.0674], ["N", 0.6667, 0.8333, 0.0674], ["N", 0.5, 0.0, 0.0674], ["N", 0.6667, 0.3333, 0.0674], ["N", 0.8333, 0.6667, 0.0674], ["N", 0.8333, 0.1667, 0.0674], ["Ga", 0.0, 0.5, 0.1081], ["Ga", 0.1667, 0.8333, 0.1081], ["Ga", 0.0, 0.0, 0.1081], ["Ga", 0.1667, 0.3333, 0.1081], ["Ga", 0.3333, 0.6667, 0.1081], ["Ga", 0.3333, 0.1667, 0.1081], ["Ga", 0.5, 0.5, 0.1081], ["Ga", 0.6667, 0.8333, 0.1081], ["Ga", 0.5, 0.0, 0.1081], ["Ga", 0.6667, 0.3333, 0.1081], ["Ga", 0.8333, 0.6667, 0.1081], ["Ga", 0.8333, 0.1667, 0.1081], ["N", 0.1667, 0.6667, 0.1214], ["N", 0.3333, 1.0, 0.1214], ["N", 0.1667, 0.1667, 0.1214], ["N", 0.3333, 0.5, 0.1214], ["N", 0.5, 0.8333, 0.1214], ["N", 0.5, 0.3333, 0.1214], ["N", 0.6667, 0.6667, 0.1214], ["N", 0.8333, 1.0, 0.1214], ["N", 0.6667, 0.1667, 0.1214], ["N", 0.8333, 0.5, 0.1214], ["N", 0.0, 0.8333, 0.1214], ["N", 1.0, 0.3333, 0.1214], ["Ga", 0.1667, 0.6667, 0.1622], ["Ga", 0.3333, 1.0, 0.1622], ["Ga", 0.1667, 0.1667, 0.1622], ["Ga", 0.3333, 0.5, 0.1622], ["Ga", 0.5, 0.8333, 0.1622], ["Ga", 0.5, 0.3333, 0.1622], ["Ga", 0.6667, 0.6667, 0.1622], ["Ga", 0.8333, 1.0, 0.1622], ["Ga", 0.6667, 0.1667, 0.1622], ["Ga", 0.8333, 0.5, 0.1622], ["Ga", 0.0, 0.8333, 0.1622], ["Ga", 1.0, 0.3333, 0.1622], ["N", 0.0, 0.5, 0.1755], ["N", 0.1667, 0.8333, 0.1755], ["N", 0.0, 0.0, 0.1755], ["N", 0.1667, 0.3333, 0.1755], ["N", 0.3333, 0.6667, 0.1755], ["N", 0.3333, 0.1667, 0.1755], ["N", 0.5, 0.5, 0.1755], ["N", 0.6667, 0.8333, 0.1755], ["N", 0.5, 0.0, 0.1755], ["N", 0.6667, 0.3333, 0.1755], ["N", 0.8333, 0.6667, 0.1755], ["N", 0.8333, 0.1667, 0.1755], ["Ga", 0.0, 0.5, 0.2162], ["Ga", 0.1667, 0.8333, 0.2162], ["Ga", 0.0, 0.0, 0.2162], ["Ga", 0.1667, 0.3333, 0.2162], ["Ga", 0.3333, 0.6667, 0.2162], ["Ga", 0.3333, 0.1667, 0.2162], ["Ga", 0.5, 0.5, 0.2162], ["Ga", 0.6667, 0.8333, 0.2162], ["Ga", 0.5, 0.0, 0.2162], ["Ga", 0.6667, 0.3333, 0.2162], ["Ga", 0.8333, 0.6667, 0.2162], ["Ga", 0.8333, 0.1667, 0.2162], ["N", 0.1667, 0.6667, 0.2295], ["N", 0.3333, 1.0, 0.2295], ["N", 0.1667, 0.1667, 0.2295], ["N", 0.3333, 0.5, 0.2295], ["N", 0.5, 0.8333, 0.2295], ["N", 0.5, 0.3333, 0.2295], ["N", 0.6667, 0.6667, 0.2295], ["N", 0.8333, 1.0, 0.2295], ["N", 0.6667, 0.1667, 0.2295], ["N", 0.8333, 0.5, 0.2295], ["N", 0.0, 0.8333, 0.2295], ["N", 1.0, 0.3333, 0.2295], ["H", 0.3333, 1.0, 0.2508], ["H", 0.1667, 0.1667, 0.2508], ["H", 0.3333, 0.5, 0.2508], ["H", 0.5, 0.8333, 0.2508], ["H", 0.6667, 0.6667, 0.2508], ["H", 0.6667, 0.1667, 0.2508], ["H", 0.8333, 0.5, 0.2508], ["H", 0.0, 0.8333, 0.2508], ["H", 1.0, 0.3333, 0.2508], ["N", 0.8405, 0.6808, 0.9563], ["N", 0.1844, 0.0802, 0.7743], ["Al", 0.4666, 0.7522, 0.8337], ["O", 0.6401, 0.8, 0.961], ["Al", 0.3106, 0.7847, 0.7827], ["O", 0.2639, 0.6129, 0.7666], ["N", 0.1761, 0.2645, 0.7195], ["Al", 0.5064, 0.3771, 0.6512], ["N", 0.0489, 0.3124, 0.6629], ["N", 0.4019, 0.762, 0.7232], ["N", 0.8684, 0.1826, 0.9584], ["N", 0.7668, 0.275, 0.6496], ["Al", 0.1514, 0.7051, 0.8383], ["N", 0.8771, 0.8043, 0.7908], ["N", 0.4976, 0.9165, 0.7703], ["N", 0.535, 0.3217, 0.9128], ["Si", 0.0449, 0.5429, 0.8921], ["N", 0.4002, 0.926, 0.6765], ["Al", 0.4099, 0.1034, 0.6871], ["N", 0.0409, 0.902, 0.9056], ["Al", 0.429, 0.9922, 0.8456], ["Al", 0.1611, 0.2281, 0.7589], ["Si", 0.0692, 0.8651, 0.6933], ["N", 0.5841, 0.2241, 0.7677], ["N", 0.6073, 0.5071, 0.7729], ["O", 0.0207, 0.1483, 0.9159], ["Al", 0.9783, 0.7038, 0.7824], ["Al", 0.5139, 0.4528, 0.8978], ["N", 0.1345, 0.69, 0.9104], ["Al", 0.6333, 0.964, 0.8875], ["N", 0.1873, 0.858, 0.9592], ["Al", 0.1337, 0.4899, 0.6375], ["N", 0.4582, 0.1826, 0.6491], ["N", 0.8236, 0.0299, 0.8775], ["N", 0.9674, 0.3875, 0.9089], ["N", 0.5061, 0.6126, 0.8157], ["N", 0.2916, 0.6954, 0.8166], ["Al", 0.891, 0.1865, 0.7881], ["Si", 0.8748, 0.207, 0.6487], ["Al", 0.0218, 0.5891, 0.7224], ["Al", 0.3777, 0.4941, 0.8463], ["O", 0.8681, 0.4956, 0.7006], ["N", 0.7337, 0.8593, 0.6175], ["N", 0.0184, 0.5549, 0.859], ["Al", 0.6878, 0.161, 0.9445], ["N", 0.94, 0.7498, 0.6715], ["Al", 0.0023, 0.3732, 0.9456], ["N", 0.8828, 0.2697, 0.8488], ["N", 0.5065, 0.9969, 0.9591], ["Al", 0.66, 0.6587, 0.9441], ["Si", 0.4858, 0.6673, 0.8989], ["O", 0.4027, 0.5258, 0.7287], ["O", 0.5928, 0.7343, 0.7611], ["Al", 0.1892, 0.8694, 0.8931], ["Al", 0.1747, 0.6839, 0.9469], ["O", 0.3575, 0.5104, 0.911], ["Al", 0.5243, 0.1692, 0.8968], ["Si", 0.0147, 0.1563, 0.9488], ["O", 0.8525, 0.6823, 0.62], ["Si", 0.6178, 0.3653, 0.7895], ["Al", 0.2636, 0.0439, 0.6421], ["Al", 0.7204, 0.0856, 0.7004], ["O", 0.8982, 0.1766, 0.7118], ["N", 0.6938, 0.9302, 0.7222], ["O", 0.9451, 0.6058, 0.7525], ["Al", 0.6526, 0.7825, 0.6969], ["Si", 0.2888, 0.5898, 0.733], ["N", 0.6747, 0.1368, 0.9059], ["N", 0.6229, 0.1848, 0.7013], ["N", 0.4123, 0.253, 0.7109], ["N", 0.3579, 0.4083, 0.6662], ["N", 0.3689, 0.1582, 0.9621], ["Al", 0.4986, 0.826, 0.947], ["N", 0.9467, 0.1107, 0.8187], ["Al", 0.7399, 0.3507, 0.681], ["Al", 0.8554, 0.2251, 0.8877], ["Si", 0.0309, 0.2837, 0.8319], ["Al", 0.5876, 0.1167, 0.6506], ["Al", 0.5145, 0.3246, 0.9493], ["Al", 0.4366, 0.5859, 0.6465], ["Al", 0.9882, 0.0008, 0.7918], ["Al", 0.2067, 0.1224, 0.7089], ["O", 0.2275, 0.1621, 0.6232], ["N", 0.7531, 0.0422, 0.6642], ["N", 0.3533, 0.007, 0.7276], ["Al", 0.9044, 0.453, 0.8288], ["O", 0.6674, 0.4585, 0.67], ["O", 0.3533, 0.006, 0.914], ["N", 0.3291, 0.6605, 0.9589], ["N", 0.1478, 0.3302, 0.9586], ["Si", 0.3514, 0.0092, 0.9485], ["O", 0.245, 0.1231, 0.8352], ["O", 0.0107, 0.6286, 0.8117], ["Al", 0.2094, 0.5034, 0.7996], ["N", 0.5919, 0.7499, 0.6614], ["O", 0.9055, 0.1706, 0.6177], ["O", 0.0074, 0.3688, 0.8005], ["O", 0.7506, 0.4101, 0.8096], ["N", 0.4998, 0.489, 0.9599], ["N", 0.504, 0.1633, 0.8605], ["N", 0.6923, 0.3338, 0.9601], ["Al", 0.3573, 0.3818, 0.7049], ["Al", 0.3494, 0.8325, 0.6425], ["N", 0.6902, 0.6558, 0.711], ["Al", 0.0049, 0.7026, 0.6387], ["N", 0.5129, 0.8215, 0.9098], ["O", 0.4254, 0.0351, 0.8072], ["O", 0.19, 0.3859, 0.6178], ["Al", 0.415, 0.2462, 0.8467], ["Si", 0.5523, 0.8463, 0.7455], ["N", 0.3213, 0.6527, 0.6318], ["Al", 0.5877, 0.5897, 0.7413], ["Al", 0.1951, 0.2836, 0.6452], ["Al", 0.0624, 0.3247, 0.7028], ["N", 0.0403, 0.9553, 0.7218], ["O", 0.7161, 0.1189, 0.7984], ["N", 0.5764, 0.9371, 0.8472], ["Al", 0.3305, 0.4879, 0.9475], ["N", 0.011, 0.5274, 0.9621], ["Si", 0.3261, 0.859, 0.7087], ["N", 0.534, 0.9612, 0.6265], ["Si", 0.5615, 0.0771, 0.7853], ["O", 0.438, 0.3989, 0.8645], ["N", 0.1971, 0.8602, 0.6276], ["N", 0.2527, 0.8655, 0.858], ["Si", 0.6548, 0.9076, 0.6414], ["N", 0.1312, 0.5009, 0.7178], ["O", 0.0073, 0.0112, 0.9619], ["N", 0.0169, 0.5485, 0.626], ["N", 0.5447, 0.5281, 0.6248], ["Al", 0.0175, 0.8569, 0.9427], ["Al", 0.5127, 0.1888, 0.7324], ["N", 0.1441, 0.7728, 0.709], ["O", 0.4311, 0.6487, 0.8659], ["N", 0.2012, 0.4031, 0.8337], ["Al", 0.9582, 0.0012, 0.8941], ["Al", 0.3113, 0.1222, 0.8028], ["Al", 0.9076, 0.0317, 0.7296], ["Al", 0.7945, 0.6056, 0.6908], ["Al", 0.7114, 0.7003, 0.6336], ["Al", 0.183, 0.945, 0.7488], ["N", 0.6223, 0.6399, 0.9061], ["O", 0.1744, 0.8244, 0.7745], ["N", 0.4623, 0.3082, 0.8084], ["N", 0.1981, 0.0237, 0.6775], ["Al", 0.4375, 0.4479, 0.7936], ["N", 0.9628, 0.1154, 0.7635], ["Al", 0.8419, 0.5114, 0.9523], ["Al", 0.6813, 0.691, 0.7921], ["Al", 0.7782, 0.0661, 0.8403], ["O", 0.2657, 0.3857, 0.779]]}, "structure_after_r2scan": {"lattice_angstrom": [[9.567, 5.524, 0.0], [-9.567, 5.524, 0.0], [0.0, 0.0, 48.05]], "sites_fractional": [["Ga", 0.9971, 0.5067, 0.5874], ["Ga", 0.1711, 0.8343, 0.5873], ["Ga", 0.9957, 0.0024, 0.5795], ["Ga", 0.1648, 0.3397, 0.5806], ["Ga", 0.3288, 0.6601, 0.5883], ["Ga", 0.3199, 0.1656, 0.5851], ["Ga", 0.5046, 0.5045, 0.5861], ["Ga", 0.671, 0.8348, 0.5817], ["Ga", 0.5042, 0.9906, 0.5877], ["Ga", 0.6656, 0.3306, 0.5804], ["Ga", 0.8328, 0.6682, 0.5814], ["Ga", 0.8406, 0.1705, 0.5827], ["N", 0.169, 0.6697, 0.5717], ["N", 0.3382, 0.0052, 0.5737], ["N", 0.1627, 0.1698, 0.5689], ["N", 0.339, 0.5038, 0.5707], ["N", 0.496, 0.8262, 0.5711], ["N", 0.4948, 0.3294, 0.5727], ["N", 0.6668, 0.6647, 0.5688], ["N", 0.8345, 0.0045, 0.5675], ["N", 0.6659, 0.1629, 0.5722], ["N", 0.8301, 0.4983, 0.5702], ["N", 0.0054, 0.8382, 0.5711], ["N", 0.999, 0.343, 0.5697], ["Ga", 0.1679, 0.6669, 0.5313], ["Ga", 0.3342, 0.0001, 0.5316], ["Ga", 0.1667, 0.1677, 0.5287], ["Ga", 0.3356, 0.5031, 0.5304], ["Ga", 0.4978, 0.8311, 0.5307], ["Ga", 0.4982, 0.3334, 0.5303], ["Ga", 0.666, 0.6661, 0.5293], ["Ga", 0.833, 0.0003, 0.5282], ["Ga", 0.6659, 0.1643, 0.5302], ["Ga", 0.8348, 0.5002, 0.5295], ["Ga", 0.0019, 0.8338, 0.5298], ["Ga", 0.9996, 0.3356, 0.5298], ["N", 0.0, 0.5, 0.5166], ["N", 0.1667, 0.8333, 0.5166], ["N", 0.0, 0.0, 0.5166], ["N", 0.1667, 0.3333, 0.5166], ["N", 0.3333, 0.6667, 0.5166], ["N", 0.3333, 0.1667, 0.5166], ["N", 0.5, 0.5, 0.5166], ["N", 0.6667, 0.8333, 0.5166], ["N", 0.5, 0.0, 0.5166], ["N", 0.6667, 0.3333, 0.5166], ["N", 0.8333, 0.6667, 0.5166], ["N", 0.8333, 0.1667, 0.5166], ["Ga", 0.0, 0.5, 0.4758], ["Ga", 0.1667, 0.8333, 0.4758], ["Ga", 0.0, 0.0, 0.4758], ["Ga", 0.1667, 0.3333, 0.4758], ["Ga", 0.3333, 0.6667, 0.4758], ["Ga", 0.3333, 0.1667, 0.4758], ["Ga", 0.5, 0.5, 0.4758], ["Ga", 0.6667, 0.8333, 0.4758], ["Ga", 0.5, 0.0, 0.4758], ["Ga", 0.6667, 0.3333, 0.4758], ["Ga", 0.8333, 0.6667, 0.4758], ["Ga", 0.8333, 0.1667, 0.4758], ["N", 0.1667, 0.6667, 0.4625], ["N", 0.3333, 1.0, 0.4625], ["N", 0.1667, 0.1667, 0.4625], ["N", 0.3333, 0.5, 0.4625], ["N", 0.5, 0.8333, 0.4625], ["N", 0.5, 0.3333, 0.4625], ["N", 0.6667, 0.6667, 0.4625], ["N", 0.8333, 1.0, 0.4625], ["N", 0.6667, 0.1667, 0.4625], ["N", 0.8333, 0.5, 0.4625], ["N", 0.0, 0.8333, 0.4625], ["N", 1.0, 0.3333, 0.4625], ["Ga", 0.1667, 0.6667, 0.4218], ["Ga", 0.3333, 1.0, 0.4218], ["Ga", 0.1667, 0.1667, 0.4218], ["Ga", 0.3333, 0.5, 0.4218], ["Ga", 0.5, 0.8333, 0.4218], ["Ga", 0.5, 0.3333, 0.4218], ["Ga", 0.6667, 0.6667, 0.4218], ["Ga", 0.8333, 1.0, 0.4218], ["Ga", 0.6667, 0.1667, 0.4218], ["Ga", 0.8333, 0.5, 0.4218], ["Ga", 0.0, 0.8333, 0.4218], ["Ga", 1.0, 0.3333, 0.4218], ["N", 0.0, 0.5, 0.4084], ["N", 0.1667, 0.8333, 0.4084], ["N", 0.0, 0.0, 0.4084], ["N", 0.1667, 0.3333, 0.4084], ["N", 0.3333, 0.6667, 0.4084], ["N", 0.3333, 0.1667, 0.4084], ["N", 0.5, 0.5, 0.4084], ["N", 0.6667, 0.8333, 0.4084], ["N", 0.5, 0.0, 0.4084], ["N", 0.6667, 0.3333, 0.4084], ["N", 0.8333, 0.6667, 0.4084], ["N", 0.8333, 0.1667, 0.4084], ["Ga", 0.0, 0.5, 0.3677], ["Ga", 0.1667, 0.8333, 0.3677], ["Ga", 0.0, 0.0, 0.3677], ["Ga", 0.1667, 0.3333, 0.3677], ["Ga", 0.3333, 0.6667, 0.3677], ["Ga", 0.3333, 0.1667, 0.3677], ["Ga", 0.5, 0.5, 0.3677], ["Ga", 0.6667, 0.8333, 0.3677], ["Ga", 0.5, 0.0, 0.3677], ["Ga", 0.6667, 0.3333, 0.3677], ["Ga", 0.8333, 0.6667, 0.3677], ["Ga", 0.8333, 0.1667, 0.3677], ["N", 0.1667, 0.6667, 0.3544], ["N", 0.3333, 1.0, 0.3544], ["N", 0.1667, 0.1667, 0.3544], ["N", 0.3333, 0.5, 0.3544], ["N", 0.5, 0.8333, 0.3544], ["N", 0.5, 0.3333, 0.3544], ["N", 0.6667, 0.6667, 0.3544], ["N", 0.8333, 1.0, 0.3544], ["N", 0.6667, 0.1667, 0.3544], ["N", 0.8333, 0.5, 0.3544], ["N", 0.0, 0.8333, 0.3544], ["N", 1.0, 0.3333, 0.3544], ["H", 0.3333, 1.0, 0.3332], ["H", 0.1667, 0.1667, 0.3332], ["H", 0.3333, 0.5, 0.3332], ["H", 0.5, 0.8333, 0.3332], ["H", 0.6667, 0.6667, 0.3332], ["H", 0.6667, 0.1667, 0.3332], ["H", 0.8333, 0.5, 0.3332], ["H", 0.0, 0.8333, 0.3332], ["H", 1.0, 0.3333, 0.3332], ["Ga", 0.0016, 0.5033, 0.0017], ["Ga", 0.1695, 0.8365, 0.9999], ["Ga", 0.0003, 0.9991, 0.002], ["Ga", 0.1621, 0.3312, 0.9998], ["Ga", 0.33, 0.664, 0.9996], ["Ga", 0.3355, 0.1629, 0.9994], ["Ga", 0.4978, 0.4941, 0.9994], ["Ga", 0.6628, 0.8272, 0.9997], ["Ga", 0.4991, 0.9977, 0.9997], ["Ga", 0.6685, 0.3288, 0.0001], ["Ga", 0.8315, 0.6682, 0.9985], ["Ga", 0.8362, 0.1669, 0.9992], ["N", 0.1679, 0.6698, 0.0141], ["N", 0.3344, 0.9976, 0.0145], ["N", 0.1678, 0.1666, 0.0131], ["N", 0.3309, 0.4967, 0.013], ["N", 0.4992, 0.8306, 0.0132], ["N", 0.5018, 0.3308, 0.0137], ["N", 0.6654, 0.6636, 0.0131], ["N", 0.8306, 0.9964, 0.0127], ["N", 0.6683, 0.1622, 0.0132], ["N", 0.8323, 0.5023, 0.0133], ["N", 0.9992, 0.8317, 0.0128], ["N", 0.9986, 0.3335, 0.0141], ["Ga", 0.1674, 0.6676, 0.0542], ["Ga", 0.3337, 0.9998, 0.0543], ["Ga", 0.1679, 0.1675, 0.0539], ["Ga", 0.3331, 0.4996, 0.0537], ["Ga", 0.4997, 0.8331, 0.0537], ["Ga", 0.5003, 0.3331, 0.0538], ["Ga", 0.6666, 0.666, 0.0537], ["Ga", 0.8322, 0.9996, 0.0538], ["Ga", 0.6668, 0.166, 0.0538], ["Ga", 0.8327, 0.5005, 0.0539], ["Ga", 0.9998, 0.8323, 0.0539], ["Ga", 0.9998, 0.3332, 0.0543], ["N", 0.0, 0.5, 0.0674], ["N", 0.1667, 0.8333, 0.0674], ["N", 0.0, 0.0, 0.0674], ["N", 0.1667, 0.3333, 0.0674], ["N", 0.3333, 0.6667, 0.0674], ["N", 0.3333, 0.1667, 0.0674], ["N", 0.5, 0.5, 0.0674], ["N", 0.6667, 0.8333, 0.0674], ["N", 0.5, 0.0, 0.0674], ["N", 0.6667, 0.3333, 0.0674], ["N", 0.8333, 0.6667, 0.0674], ["N", 0.8333, 0.1667, 0.0674], ["Ga", 0.0, 0.5, 0.1081], ["Ga", 0.1667, 0.8333, 0.1081], ["Ga", 0.0, 0.0, 0.1081], ["Ga", 0.1667, 0.3333, 0.1081], ["Ga", 0.3333, 0.6667, 0.1081], ["Ga", 0.3333, 0.1667, 0.1081], ["Ga", 0.5, 0.5, 0.1081], ["Ga", 0.6667, 0.8333, 0.1081], ["Ga", 0.5, 0.0, 0.1081], ["Ga", 0.6667, 0.3333, 0.1081], ["Ga", 0.8333, 0.6667, 0.1081], ["Ga", 0.8333, 0.1667, 0.1081], ["N", 0.1667, 0.6667, 0.1214], ["N", 0.3333, 1.0, 0.1214], ["N", 0.1667, 0.1667, 0.1214], ["N", 0.3333, 0.5, 0.1214], ["N", 0.5, 0.8333, 0.1214], ["N", 0.5, 0.3333, 0.1214], ["N", 0.6667, 0.6667, 0.1214], ["N", 0.8333, 1.0, 0.1214], ["N", 0.6667, 0.1667, 0.1214], ["N", 0.8333, 0.5, 0.1214], ["N", 0.0, 0.8333, 0.1214], ["N", 1.0, 0.3333, 0.1214], ["Ga", 0.1667, 0.6667, 0.1622], ["Ga", 0.3333, 1.0, 0.1622], ["Ga", 0.1667, 0.1667, 0.1622], ["Ga", 0.3333, 0.5, 0.1622], ["Ga", 0.5, 0.8333, 0.1622], ["Ga", 0.5, 0.3333, 0.1622], ["Ga", 0.6667, 0.6667, 0.1622], ["Ga", 0.8333, 1.0, 0.1622], ["Ga", 0.6667, 0.1667, 0.1622], ["Ga", 0.8333, 0.5, 0.1622], ["Ga", 0.0, 0.8333, 0.1622], ["Ga", 1.0, 0.3333, 0.1622], ["N", 0.0, 0.5, 0.1755], ["N", 0.1667, 0.8333, 0.1755], ["N", 0.0, 0.0, 0.1755], ["N", 0.1667, 0.3333, 0.1755], ["N", 0.3333, 0.6667, 0.1755], ["N", 0.3333, 0.1667, 0.1755], ["N", 0.5, 0.5, 0.1755], ["N", 0.6667, 0.8333, 0.1755], ["N", 0.5, 0.0, 0.1755], ["N", 0.6667, 0.3333, 0.1755], ["N", 0.8333, 0.6667, 0.1755], ["N", 0.8333, 0.1667, 0.1755], ["Ga", 0.0, 0.5, 0.2162], ["Ga", 0.1667, 0.8333, 0.2162], ["Ga", 0.0, 0.0, 0.2162], ["Ga", 0.1667, 0.3333, 0.2162], ["Ga", 0.3333, 0.6667, 0.2162], ["Ga", 0.3333, 0.1667, 0.2162], ["Ga", 0.5, 0.5, 0.2162], ["Ga", 0.6667, 0.8333, 0.2162], ["Ga", 0.5, 0.0, 0.2162], ["Ga", 0.6667, 0.3333, 0.2162], ["Ga", 0.8333, 0.6667, 0.2162], ["Ga", 0.8333, 0.1667, 0.2162], ["N", 0.1667, 0.6667, 0.2295], ["N", 0.3333, 1.0, 0.2295], ["N", 0.1667, 0.1667, 0.2295], ["N", 0.3333, 0.5, 0.2295], ["N", 0.5, 0.8333, 0.2295], ["N", 0.5, 0.3333, 0.2295], ["N", 0.6667, 0.6667, 0.2295], ["N", 0.8333, 1.0, 0.2295], ["N", 0.6667, 0.1667, 0.2295], ["N", 0.8333, 0.5, 0.2295], ["N", 0.0, 0.8333, 0.2295], ["N", 1.0, 0.3333, 0.2295], ["H", 0.3333, 1.0, 0.2508], ["H", 0.1667, 0.1667, 0.2508], ["H", 0.3333, 0.5, 0.2508], ["H", 0.5, 0.8333, 0.2508], ["H", 0.6667, 0.6667, 0.2508], ["H", 0.6667, 0.1667, 0.2508], ["H", 0.8333, 0.5, 0.2508], ["H", 0.0, 0.8333, 0.2508], ["H", 1.0, 0.3333, 0.2508], ["N", 0.8308, 0.6725, 0.9559], ["N", 0.1649, 0.0641, 0.7746], ["Al", 0.4513, 0.7364, 0.8334], ["O", 0.6305, 0.7917, 0.9608], ["Al", 0.2914, 0.7675, 0.7825], ["O", 0.2438, 0.5956, 0.766], ["N", 0.1551, 0.2444, 0.7192], ["Al", 0.4865, 0.3603, 0.6513], ["N", 0.0291, 0.2971, 0.6628], ["N", 0.3813, 0.7432, 0.7224], ["N", 0.8597, 0.1758, 0.9584], ["N", 0.7441, 0.2581, 0.6484], ["Al", 0.1361, 0.6889, 0.838], ["N", 0.8581, 0.7843, 0.7902], ["N", 0.4775, 0.8991, 0.7695], ["N", 0.538, 0.3146, 0.9121], ["Si", 0.0283, 0.5322, 0.892], ["N", 0.3839, 0.9118, 0.676], ["Al", 0.3849, 0.0845, 0.6867], ["N", 0.0293, 0.8936, 0.9051], ["Al", 0.4139, 0.976, 0.8454], ["Al", 0.1413, 0.211, 0.7591], ["Si", 0.047, 0.8456, 0.6929], ["N", 0.5651, 0.2053, 0.767], ["N", 0.5887, 0.4887, 0.7726], ["O", 0.014, 0.141, 0.9159], ["Al", 0.9592, 0.6843, 0.7819], ["Al", 0.5358, 0.4471, 0.8935], ["N", 0.1176, 0.6791, 0.9105], ["Al", 0.6205, 0.9493, 0.8874], ["N", 0.1788, 0.8516, 0.9591], ["Al", 0.1177, 0.4761, 0.6377], ["N", 0.4346, 0.1651, 0.6483], ["N", 0.8116, 0.0199, 0.8779], ["N", 0.9505, 0.3766, 0.9089], ["N", 0.4902, 0.5956, 0.8154], ["N", 0.276, 0.678, 0.8162], ["Al", 0.8724, 0.1682, 0.788], ["Si", 0.8547, 0.1926, 0.6485], ["Al", 0.0026, 0.57, 0.7215], ["Al", 0.3635, 0.4784, 0.8459], ["O", 0.8486, 0.4768, 0.6997], ["N", 0.7219, 0.848, 0.6182], ["N", 0.0013, 0.5402, 0.8589], ["Al", 0.6782, 0.1539, 0.944], ["N", 0.9138, 0.7326, 0.671], ["Al", 0.9927, 0.3655, 0.9452], ["N", 0.868, 0.2562, 0.8484], ["N", 0.4973, 0.9896, 0.9589], ["Al", 0.647, 0.649, 0.9434], ["Si", 0.4612, 0.6494, 0.8988], ["O", 0.3811, 0.5063, 0.7282], ["O", 0.5716, 0.7149, 0.7606], ["Al", 0.1738, 0.8565, 0.8921], ["Al", 0.1657, 0.6765, 0.9465], ["O", 0.3256, 0.5102, 0.9121], ["Al", 0.5133, 0.1547, 0.8962], ["Si", 0.0061, 0.1496, 0.9486], ["O", 0.8406, 0.6721, 0.6194], ["Si", 0.5995, 0.3465, 0.7891], ["Al", 0.2402, 0.0278, 0.6418], ["Al", 0.7013, 0.0676, 0.7005], ["O", 0.878, 0.1587, 0.712], ["N", 0.6741, 0.9113, 0.7219], ["O", 0.927, 0.5893, 0.7514], ["Al", 0.6327, 0.763, 0.6971], ["Si", 0.2682, 0.5714, 0.7328], ["N", 0.6619, 0.1226, 0.9059], ["N", 0.6022, 0.165, 0.7003], ["N", 0.3903, 0.2329, 0.7104], ["N", 0.3385, 0.3917, 0.6657], ["N", 0.3616, 0.1528, 0.9613], ["Al", 0.4886, 0.8179, 0.9466], ["N", 0.9286, 0.093, 0.8185], ["Al", 0.7198, 0.3321, 0.6806], ["Al", 0.841, 0.2141, 0.8872], ["Si", 0.0149, 0.267, 0.8315], ["Al", 0.5649, 0.098, 0.6516], ["Al", 0.507, 0.3192, 0.9482], ["Al", 0.4208, 0.571, 0.6465], ["Al", 0.9677, 0.9809, 0.7918], ["Al", 0.185, 0.102, 0.7091], ["O", 0.1981, 0.1412, 0.6229], ["N", 0.7371, 0.0284, 0.6643], ["N", 0.3282, 0.9861, 0.7269], ["Al", 0.8888, 0.4356, 0.8283], ["O", 0.6459, 0.4385, 0.67], ["O", 0.3424, 0.9976, 0.9136], ["N", 0.3202, 0.6562, 0.9596], ["N", 0.1381, 0.3231, 0.9588], ["Si", 0.3422, 0.0021, 0.948], ["O", 0.2294, 0.1062, 0.8357], ["O", 0.9953, 0.6102, 0.811], ["Al", 0.1936, 0.4868, 0.7994], ["N", 0.574, 0.736, 0.6615], ["O", 0.889, 0.1571, 0.6177], ["O", 0.9911, 0.3505, 0.8003], ["O", 0.7334, 0.3931, 0.809], ["N", 0.4892, 0.4811, 0.9595], ["N", 0.491, 0.1487, 0.86], ["N", 0.6844, 0.3277, 0.96], ["Al", 0.3361, 0.3625, 0.7045], ["Al", 0.3327, 0.8183, 0.6423], ["N", 0.6677, 0.6348, 0.7109], ["Al", 0.9885, 0.6874, 0.6388], ["N", 0.4994, 0.8083, 0.9096], ["O", 0.4069, 0.0165, 0.8068], ["O", 0.1743, 0.3729, 0.6178], ["Al", 0.3996, 0.2291, 0.8463], ["Si", 0.5311, 0.8266, 0.7451], ["N", 0.3065, 0.6396, 0.6314], ["Al", 0.5647, 0.5693, 0.7412], ["Al", 0.1732, 0.2672, 0.6452], ["Al", 0.0418, 0.3057, 0.7029], ["N", 0.0202, 0.9344, 0.7221], ["O", 0.6974, 0.1011, 0.7978], ["N", 0.5628, 0.9217, 0.847], ["Al", 0.3189, 0.4823, 0.9475], ["N", 0.003, 0.5203, 0.9621], ["Si", 0.3045, 0.8398, 0.7078], ["N", 0.5182, 0.9468, 0.6265], ["Si", 0.5427, 0.0589, 0.7849], ["O", 0.4323, 0.3877, 0.8636], ["N", 0.1804, 0.846, 0.6274], ["N", 0.2382, 0.8486, 0.8577], ["Si", 0.639, 0.894, 0.6417], ["N", 0.1113, 0.482, 0.7174], ["O", 0.9993, 0.005, 0.9619], ["N", 0.0018, 0.5351, 0.626], ["N", 0.533, 0.5169, 0.6251], ["Al", 0.008, 0.8479, 0.9418], ["Al", 0.4911, 0.1677, 0.7318], ["N", 0.1228, 0.7486, 0.7055], ["O", 0.4146, 0.6324, 0.8654], ["N", 0.1862, 0.3848, 0.8334], ["Al", 0.9486, 0.9942, 0.8938], ["Al", 0.2925, 0.1041, 0.803], ["Al", 0.8872, 0.0125, 0.7297], ["Al", 0.7725, 0.5852, 0.6909], ["Al", 0.7015, 0.6895, 0.6347], ["Al", 0.1631, 0.9309, 0.7496], ["N", 0.6011, 0.6232, 0.9057], ["O", 0.1551, 0.8065, 0.7738], ["N", 0.4444, 0.2891, 0.8079], ["N", 0.1751, 0.0052, 0.6772], ["Al", 0.4192, 0.4294, 0.7934], ["N", 0.9434, 0.0965, 0.7634], ["Al", 0.8343, 0.5036, 0.9515], ["Al", 0.6627, 0.6715, 0.7918], ["Al", 0.7629, 0.0509, 0.8404], ["O", 0.2487, 0.3696, 0.7785]]}, "definitions": "The barrier for holes is the channel's valence edge less the insulator's, and that for electrons is the insulator's conduction edge less the channel's. By our own rule, the glass's valence edge passes over one filled level for every 20 anions, which in oxides usually puts it 0.2 to 0.7 eV under the highest, and with nitrogen can put it further. Its conduction edge passes over up to as many empty levels that are spread over fewer than ten atoms.", "run_times": ["r²SCAN and HSE06 on the channel's crystal (4 atoms): 11 s on 16 vCPUs (Intel Xeon).", "melt, quench and vibrations of the glass with PET-MAD, 6 runs (131 atoms): 1,709 to 1,812 s each on 4 vCPUs (Intel Xeon).", "r²SCAN relaxation of the glass in the DFT code, 6 runs (131 atoms): 104 to 210 s each on 16 vCPUs (AMD EPYC, Intel Xeon).", "levels of the glass in the DFT code, once with HSE06 and twice with dielectric-dependent PBE0, 6 runs (131 atoms): 132 to 283 s each on 16 vCPUs (AMD EPYC).", "melt and quench of the insulator on the channel with PET-MAD, 10 runs (319 atoms): 849 to 1,634 s each on 16 vCPUs (AMD EPYC, Intel Xeon).", "r²SCAN relaxation of the stack in the DFT code, 10 runs (409 atoms): 295 to 2,031 s each on 16 vCPUs (AMD EPYC, Intel Xeon)."]}